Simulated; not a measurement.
{"reaction": "[Ru(NH₃)(H₂O)₅]⁴⁺ + e⁻ ⇌ [Ru(NH₃)(H₂O)₅]³⁺", "what": "Reduction of Ru(IV) with 1 × ammonia, at a net charge of +4, to Ru(III), with no proton", "ligand": {"name": "ammonia", "as_a_neutral_molecule": "NH₃", "SMILES_without_its_movable_protons,_and_with_its_donors_numbered": "[NH3:1]"}, "about": "An equilibrium in water at 25 °C and infinite dilution, of the sort that decides what wet etches, cleans and polishes dissolve and keep in solution. A complex here has one central atom, and is given in its lowest form found, with whatever number of bound waters that has. Ions and ligands are crossed to fill series, so many of these species would really precipitate, polymerise or react further, or form too slowly to be seen, and none of that is considered.", "series": ["Reduction of M(IV) with 1 × ammonia, at a net charge of +4, to M(III), with no proton", "Reduction of Ru(IV) with 1 × L, at a net charge of +4, to Ru(III), with no proton", "Reduction of Ru(IV) with n × ammonia, at a net charge of +4, to Ru(III), with no proton", "Reduction of Ru(IV) with 1 × ammonia, at a net charge of q, to Ru(III), with no proton"], "method": {"solvent": "There are two models of the water, both inside a continuum. The fuller one gives each solute 12 explicit outer waters, beyond any that are bound to its centre. The other has no outer waters. The continuum has no hydrogen bonds, and hydrates small or highly charged ions too weakly, so without outer waters a reaction that neutralises charge is often too favourable by many powers of ten.", "structures": "The learned potential OrbMol-v2, with a cheap continuum and corrections from DFT, searched the number of bound waters, the donors, the protons' places, the shape and the conformation. The lowest forms were then relaxed in B3LYP-D4 by PySCF, in C-PCM water with SMD's radii, with def2-SVP on H to F, def2-TZVP on heavier atoms (less the main groups' f functions), and diffuse functions on N, chalcogens and halogens. They were ranked by their free energy in ωB97M-V, the main method, less 8 kJ/mol for each bound water, which is our estimate of its gain from outer waters. The lowest was given outer waters, as were any close second and any likely form with one or two more bound waters, which may last only among outer ones. The lowest of those was then taken, by that method and the potential's vibrations, or by DFT's own where those were in doubt. It's used in every method. The model with no outer waters uses the form from which that cluster was begun, which needn't be its own lowest. Except under its clusters, a species is described below as it is with no outer waters.", "outer_waters": "The learned potential searched about 250 arrangements of the outer waters on that form, and B3LYP-D4 relaxed the whole of the likeliest cluster in which the solute keeps its protons and ligands. Its vibrations are from one-sided differences of DFT's forces, less the potential's estimate of their anharmonic error. A solute X has the chemical potential of X(H₂O)₁₂, less that of (H₂O)₁₂ at a twelfth of the liquid's concentration. One minimum so stands for the liquid's many arrangements. Bound waters may come off as it relaxes, which leaves more than 12 outer ones, and those further ones are subtracted at water's own chemical potential. The solute's conformation isn't searched again among the waters, so it may keep an inner hydrogen bond that they would really open. A free ligand, or an ion with only water's ligands, usually has the mean of two or three independent searches. Any CCSD(T) value with outer waters is ωB97M-V's, plus what CCSD(T) changes in the reaction without them, in which each proton is for this counted as H₃O⁺ less H₂O. There is none if a species has another form among the waters.", "free_energies": "All methods share the terms for nuclear motion: a rigid rotor with B3LYP-D4's unscaled harmonic vibrations, from differences of its forces, with Grimme's free-rotor entropy for modes under about 100 cm⁻¹. Small imaginary wavenumbers, which waters' nearly free turns often give, count as real. The terms include the spin's multiplicity and the symmetry number, which for a complex and its clusters is that of its donors on the nearest ideal polyhedron, halved if it's chiral and its ligand isn't. A linear complex has the whole molecule's, if that is larger. Other forms, conformers and orbital degeneracy aren't counted. Solutes are at 1 mol/L, and water is the pure liquid.", "energies": "Final energies are single points by PySCF, in the def2-TZVPD basis with density fitting, in SMD's continuum of water at 25 °C, with SMD18's radii for Br and I and at least 2 Å for each metal. Elements past Kr have def2's scalar-relativistic core potentials, and there is no other relativity, no spin–orbit coupling and no counterpoise correction. The second continuum is C-PCM, with 1.2 times the van der Waals radii (1.32 Å for H, and at least 2.4 Å for metals) and no surface tensions. The values in a vacuum are on the same structures. There most ions with two or more negative charges don't bind their last electrons, which only the basis holds in. Open shells are unrestricted. Several fillings of the centre's open shell were tried where its levels lie close.", "water": "With outer waters, a water molecule's chemical potential is the step from (H₂O)₁₂ to (H₂O)₁₃, by the means of about 16 searches of each. Without them, it's that of one molecule in the continuum, at 55.34 mol/L.", "protons": "With outer waters, the proton's chemical potential is calculated, as the step from (H₂O)₁₂ to H⁺(H₂O)₁₂. Without them it isn't calculated: its hydration free energy is −1112.5 kJ/mol, which Tissandier and colleagues derived from measurements (as given by Kelly, Cramer and Truhlar, J. Phys. Chem. B 111, 408).", "electrons": "The electron is at the standard hydrogen electrode, with H₂ gas at 1 bar calculated in the same method.", "properties": "Charges, spins and Wiberg's bond orders are of ωB97M-V's orbitals in SMD, in intrinsic atomic orbitals that are built on the free atoms' Hartree–Fock orbitals. The frontier levels are that calculation's too, where the lowest empty one is often a diffuse state, and the dipole is about the centre of mass.", "tests": "Of 464 species that were searched again with twice the starts, 13 came out over 14 kJ/mol lower with outer waters, which is 2.5 powers of ten in a constant, and 13 as much higher. The largest fall was 25 kJ/mol. Of 925 searches of outer waters on ions that had several, 1 ended over 25 kJ/mol above their middle one, or the lower of two. Such a stray is left out, but wouldn't be noticed in a complex with a ligand, which nearly always has only one. In 189 reactions with no outer waters, ωB97M-V/def2-QZVPPD was 2.9 kJ/mol from the main method on average (4.2% of their free energies' mean size). In 189 reactions with no outer waters, ωB97M-V by Psi4 was 0.9 kJ/mol from the main method on average (1.3% of their free energies' mean size).", "runs": "The runs below include those on rival forms, whose warnings needn't apply to the forms that are used."}, "results": [{"model": "with 12 outer waters", "equation": "[Ru(NH₃)(H₂O)₅]⁴⁺ + e⁻ ⇌ [Ru(NH₃)(H₂O)₅]³⁺", "known_error": "Against 76 potentials that were measured, or follow from measured constants, ωB97M-V's values with 12 outer waters were 0.20 V off on average (34% of their mean size), with a mean error of +0.12. The other methods' average misses were: PBE0-D3(BJ) 0.19, r²SCAN-D4 0.31, CCSD(T) 0.08 (on 12). Between like-charged cases that differ only in the ion or the ligand, the 104 changes were off by 35% of their measured mean size, and 96% of the 83 of 0.2 V or more had the right sign. Within one oxidation state, the 46 changes were off by 14% of their measured mean size, and 100% of the 35 of 0.2 V or more had the right sign. The check of ωB97M-V, whose marks were 0.3 V, 50% and 85%, was passed. For the 5 with this ligand, the mean error was +0.09, with a standard deviation of 0.03. Too few have this case's charges or this ion to give an error for those.", "scatter": "Independent searches of one solute's outer waters scatter by about 6 kJ/mol, which here is a standard deviation of about 0.08 in the value.", "standard potential against the hydrogen electrode, in V": {"ωB97M-V": 2.19, "PBE0-D3(BJ)": 1.84, "r²SCAN-D4": 1.33}, "agreement": "The 3 methods agree in sign, and span 0.86, or 39% of ωB97M-V's value. They share the structures and the model of the water, whose errors aren't in that spread."}, {"model": "with no outer waters", "equation": "[Ru(NH₃)(H₂O)₅]⁴⁺ + e⁻ ⇌ [Ru(NH₃)(H₂O)₅]³⁺", "known_error": "Against 76 potentials that were measured, or follow from measured constants, ωB97M-V's values with no outer waters were 0.47 V off on average (83% of their mean size), with a mean error of +0.43. The other methods' average misses were: PBE0-D3(BJ) 0.36, r²SCAN-D4 0.27, LC-ωPBE-D3(BJ) 0.44, CCSD(T) 0.29 (on 12). Between like-charged cases that differ only in the ion or the ligand, the 104 changes were off by 29% of their measured mean size, and 99% of the 83 of 0.2 V or more had the right sign. Within one oxidation state, the 46 changes were off by 18% of their measured mean size, and 100% of the 35 of 0.2 V or more had the right sign. The check of ωB97M-V, whose marks were 0.3 V, 50% and 85%, was missed. For the 5 with this ligand, the mean error was +0.44, with a standard deviation of 0.12. Too few have this case's charges or this ion to give an error for those.", "standard potential against the hydrogen electrode, in V": {"ωB97M-V": 3.2, "PBE0-D3(BJ)": 2.78, "r²SCAN-D4": 2.39, "LC-ωPBE-D3(BJ)": 2.93}, "agreement": "The 4 methods agree in sign, and span 0.81, or 25% of ωB97M-V's value. They share the structures and the model of the water, whose errors aren't in that spread.", "in_another_continuum": {"ωB97M-V in C-PCM": 4.1}}], "free_energy's_parts_kJ_per_mol, with H₂ as the reductant": {"ωB97M-V energy in a vacuum": -681.8, "ωB97M-V SMD solvation": 1501.9, "the protons' cited hydration": -1112.5, "B3LYP-D4 nuclear motion, with spin and symmetry": -16.0, "total with no outer waters": -308.4, "ωB97M-V change to the model with outer waters": 97.1, "total with 12 outer waters": -211.3}, "species": [{"species": "[Ru(NH₃)(H₂O)₅]⁴⁺", "spin": "triplet", "spins_tried": ["triplet", "singlet"], "ωB97M-V_⟨S²⟩": 2.008, "coordination_number": 6, "shape": "octahedral", "opposite_each_other": ["H₂O and H₂O", "H₂O and H₂O", "H₂O and NH₃"], "bonds_to_the_centre": [{"donor": "NH₃", "B3LYP-D4_lengths_Å": [2.045], "ωB97M-V_bond_orders": [0.57]}, {"donor": "H₂O", "B3LYP-D4_lengths_Å": [1.969, 1.969, 1.98, 1.989, 2.05], "ωB97M-V_bond_orders": [0.52, 0.52, 0.5, 0.48, 0.38]}], "ωB97M-V_charges_e": {"Ru": 1.81, "NH₃": 0.48, "H₂O, on average": 0.34}, "ωB97M-V_spin_on_the_centre": 1.73, "most_positive_proton": {"on": "O", "ωB97M-V_charge_e": 0.483, "B3LYP-D4_bond_length_Å": 0.978}, "ωB97M-V_levels_eV": {"highest filled": -13.105, "lowest empty": -3.949}, "ωB97M-V_dipole_D": 1.4, "ωB97M-V_SMD_solvation_energy_kJ_per_mol": -3456.6, "B3LYP-D4_zero_point_energy_kJ_per_mol": 444.1, "symmetry_number": 4, "searched": {"relaxations by the learned potential": 264, "constitutions ranked by DFT": 7, "forms that DFT began to relax": 14}, "other_forms": [{"form": "[Ru(NH₃)(H₂O)₆]⁴⁺", "spin": "singlet", "shape": "capped octahedral", "donors": {"NH₃": 1, "H₂O": 6}, "free_energy_above_it_with_no_outer_waters_kJ_per_mol": {"ωB97M-V": 31.5, "PBE0-D3(BJ)": 53.9, "r²SCAN-D4": 51.7, "LC-ωPBE-D3(BJ)": 60.4}}], "B3LYP-D4_harmonic_wavenumbers_cm⁻¹": "83 134 147 157 172 183 187 194 199 204 227 235 253 296 329 337 349 359 421 428 524 539 546 550 562 586 823 830 835 853 933 976 1002 1329 1534 1543 1595 1603 1632 1660 1694 3386 3497 3498 3624 3628 3638 3638 3653 3720 3728 3729 3733 3734", "B3LYP-D4_atoms_Å": "Ru 0.000 0.000 0.000; N 0.090 -1.711 -1.116; H 0.568 -1.534 -2.011; H 0.606 -2.445 -0.612; H -0.857 -2.060 -1.318; O 1.402 0.783 -1.174; O -1.387 0.718 -1.198; O -0.097 1.718 1.114; O 1.390 -0.688 1.213; O -1.392 -0.846 1.126; H -2.340 -0.616 1.047; H -0.443 2.519 0.671; H 1.177 1.504 -1.796; H -2.346 0.609 -1.040; H 1.210 -0.976 2.131; H -1.208 1.026 -2.110; H -1.197 -1.232 2.003; H 2.349 -0.604 1.044; H 2.316 0.900 -0.845; H 0.704 1.972 1.615", "its_clusters_with_outer_waters": [{"hydrogen_bonds_given_to_the_outer_waters": 11, "hydrogen_bonds_taken_from_them": 1, "ωB97M-V_charge_on_them_e": 1.26, "B3LYP-D4_bonds_to_the_centre_Å": {"NH₃": [2.067], "H₂O": [1.971, 1.977, 1.98, 2.005, 2.021]}, "ωB97M-V_chemical_potential_less_that_with_no_outer_waters_kJ_per_mol": -184.9}], "the_first_cluster's_B3LYP-D4_atoms_Å": "Ru 0.000 0.000 0.000; N 0.318 -1.829 -0.909; H 1.122 -1.781 -1.542; H 0.508 -2.564 -0.198; H -0.501 -2.111 -1.458; O 1.577 0.723 -0.936; O -1.189 0.531 -1.487; O -0.342 1.761 0.931; O 1.215 -0.513 1.477; O -1.595 -0.838 0.879; H -2.468 -0.552 0.472; H -0.846 2.486 0.379; H 1.473 1.305 -1.754; H -2.175 0.487 -1.314; H 0.848 -1.013 2.286; H -0.925 0.410 -2.486; H -1.716 -0.893 1.888; H 2.093 -0.974 1.218; H 2.397 1.032 -0.376; H 0.449 2.177 1.402; O -3.937 2.523 0.933; H -3.516 2.333 1.805; H -4.778 2.968 1.119; O -0.391 0.279 -3.858; H -1.033 0.523 -4.543; H 0.282 0.998 -3.846; O 1.072 -3.659 1.224; H 0.941 -4.617 1.281; H 0.744 -3.285 2.068; O 0.382 -1.982 3.416; H 0.910 -1.948 4.228; H -0.515 -1.642 3.645; O -2.066 -0.853 3.421; H -2.227 0.122 3.497; H -2.903 -1.295 3.638; O 1.417 2.188 -3.102; H 1.044 3.076 -2.972; H 2.287 2.329 -3.511; O 3.204 -1.965 0.798; H 2.669 -2.780 0.942; H 3.943 -2.019 1.425; O 1.718 2.787 2.188; H 1.724 3.758 2.222; H 1.745 2.497 3.115; O 3.488 1.513 0.509; H 4.090 2.125 0.057; H 2.997 2.057 1.170; O -3.568 0.252 -0.448; H -3.862 1.075 0.027; H -4.355 -0.178 -0.816; O -1.700 3.500 -0.302; H -2.599 3.272 0.043; H -1.730 3.305 -1.253; O -2.299 1.804 3.039; H -2.083 2.469 3.712; H -1.545 1.809 2.412"}, {"species": "[Ru(NH₃)(H₂O)₅]³⁺", "spin": "doublet", "spins_tried": ["doublet"], "ωB97M-V_⟨S²⟩": 0.752, "coordination_number": 6, "shape": "octahedral", "opposite_each_other": ["H₂O and H₂O", "H₂O and H₂O", "H₂O and NH₃"], "bonds_to_the_centre": [{"donor": "NH₃", "B3LYP-D4_lengths_Å": [2.078], "ωB97M-V_bond_orders": [0.5]}, {"donor": "H₂O", "B3LYP-D4_lengths_Å": [2.031, 2.032, 2.037, 2.038, 2.131], "ωB97M-V_bond_orders": [0.41, 0.41, 0.4, 0.4, 0.28]}], "ωB97M-V_charges_e": {"Ru": 1.41, "NH₃": 0.34, "H₂O, on average": 0.25}, "ωB97M-V_spin_on_the_centre": 0.93, "most_positive_proton": {"on": "O", "ωB97M-V_charge_e": 0.459, "B3LYP-D4_bond_length_Å": 0.975}, "ωB97M-V_levels_eV": {"highest filled": -10.648, "lowest empty": -1.697}, "ωB97M-V_dipole_D": 3.99, "ωB97M-V_SMD_solvation_energy_kJ_per_mol": -1954.7, "B3LYP-D4_zero_point_energy_kJ_per_mol": 444.2, "symmetry_number": 4, "searched": {"relaxations by the learned potential": 396, "constitutions ranked by DFT": 6, "forms that DFT began to relax": 10}, "B3LYP-D4_harmonic_wavenumbers_cm⁻¹": "77 102 127 157 170 172 186 197 199 205 217 240 242 265 281 384 406 422 430 449 495 496 506 513 528 617 755 782 809 818 824 858 909 1321 1582 1585 1609 1612 1616 1622 1656 3423 3524 3528 3686 3689 3692 3699 3719 3766 3767 3767 3772 3789", "B3LYP-D4_atoms_Å": "Ru 0.000 0.000 0.000; N -1.871 -0.574 -0.697; H -2.512 0.222 -0.785; H -1.823 -1.020 -1.620; H -2.323 -1.249 -0.069; O -0.405 1.940 -0.445; O 0.781 -0.312 -1.855; O 1.914 0.549 0.760; O 0.423 -1.923 0.500; O -0.727 0.329 1.876; H -0.859 2.160 -1.279; H 0.323 2.578 -0.327; H 1.678 0.031 -2.022; H 0.245 -0.123 -2.647; H 1.960 1.455 1.115; H 2.645 0.480 0.122; H 0.186 -2.639 -0.118; H 1.320 -2.105 0.837; H -1.571 -0.073 2.150; H -0.099 0.223 2.613", "its_clusters_with_outer_waters": [{"hydrogen_bonds_given_to_the_outer_waters": 11, "hydrogen_bonds_taken_from_them": 1, "ωB97M-V_charge_on_them_e": 0.91, "B3LYP-D4_bonds_to_the_centre_Å": {"NH₃": [2.086], "H₂O": [2.033, 2.036, 2.039, 2.048, 2.151]}, "ωB97M-V_chemical_potential_less_that_with_no_outer_waters_kJ_per_mol": -94.9}], "the_first_cluster's_B3LYP-D4_atoms_Å": "Ru 0.000 0.000 0.000; N -1.660 -0.615 -1.104; H -2.169 -1.359 -0.613; H -2.327 0.146 -1.259; H -1.411 -0.978 -2.028; O -0.750 1.903 0.083; O 1.019 0.552 -1.671; O 1.675 0.610 1.205; O 0.788 -1.878 -0.099; O -1.010 -0.482 1.700; H -1.195 2.207 -0.769; H -0.036 2.558 0.315; H 1.926 0.172 -1.854; H 0.520 0.625 -2.536; H 1.839 1.581 1.094; H 2.489 0.105 0.956; H 0.661 -2.361 -0.982; H 1.757 -1.880 0.110; H -1.680 -1.218 1.618; H -0.426 -0.631 2.499; O 1.446 3.253 0.804; H 1.430 3.864 1.587; H 1.936 3.715 0.107; O 3.392 -0.503 -2.227; H 4.040 0.075 -2.657; H 3.281 -1.290 -2.817; O -0.247 -5.679 -2.109; H -1.203 -5.825 -2.189; H -0.019 -6.039 -1.237; O -1.910 2.472 -2.204; H -1.429 1.939 -2.880; H -1.866 3.390 -2.512; O 0.469 -3.056 -2.395; H 0.217 -4.007 -2.288; H 1.343 -3.049 -2.851; O -2.767 -2.384 1.160; H -2.466 -3.288 1.341; H -3.643 -2.320 1.574; O 0.799 -0.511 3.616; H 1.246 -1.350 3.806; H 1.360 -0.064 2.947; O 2.905 -2.768 -3.672; H 2.822 -2.671 -4.635; H 3.564 -3.469 -3.545; O -1.061 -1.767 -4.283; H -0.561 -2.297 -3.614; H -1.985 -2.050 -4.205; O 1.373 4.911 2.949; H 0.478 5.006 3.312; H 1.905 4.590 3.696; O -0.431 0.810 -3.857; H 0.006 1.171 -4.643; H -0.718 -0.114 -4.092; O 3.375 -1.272 0.351; H 3.614 -1.035 -0.578; H 4.143 -1.711 0.747"}], "run_times": ["a search by a learned potential (OrbMol-v2, with a cheap continuum), with single points and forces by B3LYP-D4 in C-PCM water in PySCF, 3 runs (20 to 23 atoms): 139 to 309 s each on 8 vCPUs (AMD EPYC, Intel Xeon).", "relaxation of the likeliest forms by B3LYP-D4 in C-PCM water, in PySCF, 4 runs (20 to 23 atoms): 613 to 1,389 s each on 8 vCPUs (AMD EPYC, Intel Xeon).", "a search by a learned potential (OrbMol-v2, with a cheap continuum), with single points by B3LYP-D4 in C-PCM water in PySCF, 3 runs (3 to 23 atoms): 18 to 169 s each on 8 vCPUs (AMD EPYC, Intel Xeon).", "relaxation of the likeliest forms by B3LYP-D4 in C-PCM water, in PySCF (3 atoms): 17 s on 4 vCPUs (AMD EPYC).", "vibrations by B3LYP-D4 in C-PCM water, in PySCF, 2 runs (2 to 3 atoms): 5 to 7 s each on 4 vCPUs (AMD EPYC).", "def2-TZVPD single points in PySCF, in four functionals in SMD water, and in ωB97M-V also in C-PCM and a vacuum, 14 runs (2 to 23 atoms): 5 to 1,002 s each on 4 vCPUs (AMD EPYC, Intel Xeon).", "vibrations by B3LYP-D4 in C-PCM water, in PySCF, 3 runs (20 to 23 atoms): 374 to 453 s each on 16 vCPUs (AMD EPYC).", "a search of outer waters by a learned potential (OrbMol-v2, with a cheap continuum), 2 runs (56 atoms): 936 to 1,575 s each on 32 vCPUs (AMD EPYC).", "relaxation with outer waters by B3LYP-D4 in C-PCM water, in PySCF, 2 runs (56 atoms): 1,326 to 1,704 s each on 16 vCPUs (AMD EPYC, Intel Xeon).", "vibrations with outer waters by B3LYP-D4 in C-PCM water, in PySCF, 6 runs (56 atoms): 1,592 to 2,537 s each on 32 vCPUs (AMD EPYC, Intel Xeon).", "def2-TZVPD single points in PySCF, in three functionals in SMD water, 2 runs (56 atoms): 1,563 to 2,169 s each on 16 vCPUs (AMD EPYC).", "relaxation by B3LYP-D4 in C-PCM water, in PySCF (2 atoms): 17 s on 4 vCPUs (AMD EPYC)."]}